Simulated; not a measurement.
{"title": "HF breaking the last Si–Si back bond of (*Si)SiI₃, on Si(111), with one H on each top Si atom", "sort": "cleavage of the last back bond", "process": "chemical etching, by neutral molecules or atoms in a vacuum, with no ions, light or solvent", "equation": "(*Si)SiI₃ + HF(g) → *SiH + SiI₃F(g)", "notation": "A star marks an atom that is bound to the rest of the solid, a dot a dangling bond, and (g) one molecule or atom in the gas.", "surface": "Si(111), with one H on each top Si atom. In place of one H, a further Si atom with I, I and I was bound to the surface.", "molecules": ["HF, hydrogen fluoride"], "series": [{"series": "A molecule breaks one of a surface atom's bonds (the proton's relay: none; the surface: Si(111), with one H on each top Si atom; the site: 1; the bond: to *Si (a back bond); the atom's end groups: I₃; the atom's bonds to the solid: 1; the added atom: Si)", "what_changes": "the etchant", "here": "HF"}, {"series": "A molecule breaks one of a surface atom's bonds (the etchant: HF; the surface: Si(111), with one H on each top Si atom; the site: 1; the bond: to *Si (a back bond); the atom's end groups: I₃; the atom's bonds to the solid: 1; the added atom: Si)", "what_changes": "the proton's relay", "here": "none"}, {"series": "A molecule breaks one of a surface atom's bonds (the etchant: HF; the proton's relay: none; the surface: Si(111), with one H on each top Si atom; the site: 1; the bond: to *Si (a back bond); the atom's bonds to the solid: 1; the added atom: Si)", "what_changes": "the atom's end groups", "here": "I₃"}], "method": {"slab": "The slab was cut from the bulk crystal, with 3 bilayers and an H-capped back. The lowest bilayer and its H are held. For this record DFT relaxed all but the 27 held atoms of the slab's 75 (Si₅₅H₁₇I₃), in a periodic cell of 11.53 by 11.53 Å at 120° (1.15 nm²) that is 27.5 Å high. The cell's sides and the held atoms' places were set beforehand, with our DFT code, another plane-wave PAW code.", "dft": "Plane-wave PAW DFT in VASP 6.6.1, with a cutoff of 500 eV, a 2×2 mesh of k-points shifted from Γ by 0.5 and 0.5 of a step, Gaussian smearing of 0.01 eV and a dipole correction. Each gas is one molecule in a box, at the same cutoff. The PAW datasets are VASP's F_GW_new, H_GW, I and Si, whose projectors are applied in real space on slabs. Structures were converged on r²SCAN+rVV10's own forces, to 0.03 eV/Å unless a doubt says otherwise, by our optimiser, in which a learned potential only chooses the next point. Each energy is then a single point from a fresh start, with its total moment held at a whole number. Where a closed shell on a slab had orbitals that polarise easily, or a narrow gap, a start with opposed moments was tried too, and a triplet if that won, if the gap was narrow or, in r²SCAN+rVV10, if one atom had filled and empty levels close together. A molecule with a small gap was tried at other total moments. Other methods began from r²SCAN+rVV10's moments, and on a slab kept an open shell's total. The lowest state is given, and that search can miss a lower one. The values in HSE06-D3(BJ), rev-vdW-DF2 and RPBE are such single points on r²SCAN+rVV10's structures, and not those methods' own minima or saddles. RPBE has no dispersion term, so can put a state that dispersion binds, as it does a large adsorbed molecule, far too high. Short launches in RPBE start each run, seed its spins, and print the charges of r²SCAN+rVV10's orbitals, which they then hold still. Their energies and forces, of which VASP can warn, aren't used. HSE06's exact exchange is on VASP's coarser grid (PRECFOCK = Fast), which by an estimate puts about 1% of such cases off by 0.02 to 0.05 eV, or over 10% of a small value.", "search": "Paths were searched with the potential PET-MAD (PET-MAD-S 1.6, learned from r²SCAN without spin), with D3(BJ) added. From 1 choice of reacting atoms it relaxed 285 poses with the bonds half made, tried to climb from 4 of them to saddles, and drove the bonds from 30 other starts, and found 12 paths, repeats included. 6 of the lowest paths were then tried in DFT. The record gives one that runs downhill from the gas if there is one, and otherwise the lowest, preferring those without side reactions. Each saddle has a negative curvature in DFT, and was followed down on both sides. A lower path, or another reaction altogether, may exist. Any barrier between the gas and the path's start wasn't searched for in DFT. Beside those counts, a second search from 23 new starts, with another learned potential, offered DFT two further paths. The lowest product was also sought by a second search, from new starts.", "clusters": "A value “on a cluster” is the slab's in HSE06-D3(BJ), plus the named method's less HSE06-D3(BJ)'s on H10FI3Si5, which is cut from each structure around the reacting atoms, with H on its 9 cut bonds. A gas is its own cluster. Those runs are PySCF's, all-electron and scalar-relativistic (X2C), with density fitting and no counterpoise correction. The functionals are in x2c-TZVPPall with added diffuse functions, and the VV10 and rVV10 terms are evaluated on densities that were converged without them. Whatever the cluster leaves out, such as most of a molecule's binding by dispersion, stays the hybrid's. As a test of the cut, the change from r²SCAN+rVV10 to HSE06-D3(BJ) in the barrier differs by 0.04 eV between cluster and slab, or 2% of that value. In six steps of deposition, ωB97M-V's values on a cluster lay a mean 0.07 eV (6%) from its values on the whole slab in our DFT code, mostly binding more, and 0.19 eV (25%) for one adsorption.", "zero_point_terms": "They are harmonic, from the vibrations of 10 atoms at and around the reacting bonds, with all the others held. DFT's are from central differences of 0.03 Å, which soften the turning of an X–H, so that a free H₂'s or HF's reads up to about 200i cm⁻¹. "}, "known_errors": ["Where 17 saddles from the same search were set against experiments, mostly for small molecules on silicon and metals, r²SCAN+rVV10's energy from the gas was off by 0.38 eV on average (70% of their mean size), and too low in 16. Against seven measured activation energies of eliminations from silanes, halodisilanes and germanes in the gas, r²SCAN+rVV10 with zero-point terms was off by 0.18 eV on average (8%), and missed our mark on the changes between like reactions (0.28 eV off, or about 100% of their mean size). On those molecules ωB97M-V (7%) and CCSD(T) (5%) met our marks. The highest step of one atom's removal didn't predict the measured activation energies of eight whole etches of Si and SiO₂, and missed our mark. Three of those, all by halogens or their atoms, had a stage for which no path to a stable product was found, and the other five were off by 0.8 eV on average (about 80%). These checks, and any counts of repeated searches, are from calculations in our DFT code, another code. The quickest 26 of 28 steps that were searched afresh in both codes had the same sort of outcome, though in one a search found only a part of the path. Their r²SCAN+rVV10 barriers and other energies differed by a mean 0.018 eV (under 2%), and by at most 0.05 eV but for two reaction energies (0.13 and 0.28 eV), whose searches probably found different products. The other 2 weren't compared.", "In a random 44 steps with a whole barrier, a harder search from another seed moved that by a mean 0.04 eV (3%), and lowered no highest saddle by over 0.05 eV, but in two it found only a barrier 0.3 or 0.5 eV (5 or 48%) higher. Of eight with a partial or stray path, it lowered one by 1.05 eV (75% of those barriers' mean). Of 11 with no barrier, it gave a saddle in one. ", "Energies are electronic ones, extrapolated to no smearing, with no zero-point, thermal or entropy terms and no spin–orbit coupling. They hold for this slab and coverage, and the slab's size wasn't varied for this case."], "doubts": ["Some of these results are doubtful; see the notes after them."], "reacting_bonds": {"mechanism_searched": "The reacting Si atom gains F, and the Si atom from which it parts gains H.", "site_and_mechanism": "directly", "bonds_to_form": ["Si72–F76", "Si46–H77"], "bonds_to_break": ["F76–H77", "Si72–Si46"]}, "outcome": "One saddle was found on the path.", "values": [{"quantity": "barrier", "definition": "The energy of the saddle less that of the adsorbed complex. The path itself starts 0.04 eV above the latter, and no barrier between those two was calculated.", "eV": {"r²SCAN+rVV10": 1.96, "HSE06-D3(BJ)": 2.25, "rev-vdW-DF2": 1.88, "RPBE": 1.95, "ωB97M-V on a cluster": 2.26}, "agreement": "The slab's 3 methods with dispersion span 0.37 eV, or 19% of r²SCAN+rVV10's value.", "zero_point_term_to_add_eV": {"r²SCAN+rVV10": -0.13}}, {"quantity": "saddle's energy from the gas", "definition": "The energy of the saddle less that of the reactants apart. It's negative where the saddle lies below the gas's level.", "eV": {"r²SCAN+rVV10": 1.71, "HSE06-D3(BJ)": 2.04, "rev-vdW-DF2": 1.66, "RPBE": 1.9, "ωB97M-V on a cluster": 2.07}, "agreement": "The slab's 3 methods with dispersion agree on the sign, and span 0.38 eV, or 22% of r²SCAN+rVV10's value. RPBE, without dispersion, has the same sign as r²SCAN+rVV10.", "zero_point_term_to_add_eV": {"r²SCAN+rVV10": -0.09}}, {"quantity": "reverse barrier", "definition": "The energy of the saddle less that of the path's end.", "eV": {"r²SCAN+rVV10": 2.97, "HSE06-D3(BJ)": 2.87, "rev-vdW-DF2": 2.68, "RPBE": 3.29, "ωB97M-V on a cluster": 3.21}, "agreement": "The slab's 3 methods with dispersion span 0.29 eV, or 10% of r²SCAN+rVV10's value.", "zero_point_term_to_add_eV": {"r²SCAN+rVV10": -0.11}}, {"quantity": "adsorption energy", "definition": "The energy of the adsorbed complex less that of the reactants apart. It's negative where the gas binds, before it reacts. Only places near the reacting sites were searched.", "eV": {"r²SCAN+rVV10": -0.24, "HSE06-D3(BJ)": -0.2, "rev-vdW-DF2": -0.22, "RPBE": -0.05, "ωB97M-V on a cluster": -0.18}, "agreement": "The slab's 3 methods with dispersion agree on the sign, and span 0.04 eV, or 17% of r²SCAN+rVV10's value. RPBE, without dispersion, has the same sign as r²SCAN+rVV10.", "zero_point_term_to_add_eV": {"r²SCAN+rVV10": 0.04}}, {"quantity": "reaction energy", "definition": "The energy of the products apart less that of the reactants apart. It's negative where the step releases energy. The surface after was relaxed from this path's end, and may not be in its lowest form.", "eV": {"r²SCAN+rVV10": -0.92, "HSE06-D3(BJ)": -0.29, "rev-vdW-DF2": -0.65, "RPBE": -1.58, "ωB97M-V on a cluster": -0.64}, "agreement": "The slab's 3 methods with dispersion agree on the sign, and span 0.63 eV, or 68% of r²SCAN+rVV10's value. RPBE, without dispersion, has the same sign as r²SCAN+rVV10.", "zero_point_term_to_add_eV": {"r²SCAN+rVV10": 0.02}}, {"quantity": "reaction energy before anything leaves", "definition": "The energy of the path's end less that of the reactants apart.", "eV": {"r²SCAN+rVV10": -1.25, "HSE06-D3(BJ)": -0.83, "rev-vdW-DF2": -1.02, "RPBE": -1.39, "ωB97M-V on a cluster": -1.13}, "agreement": "The slab's 3 methods with dispersion agree on the sign, and span 0.42 eV, or 34% of r²SCAN+rVV10's value. RPBE, without dispersion, has the same sign as r²SCAN+rVV10.", "zero_point_term_to_add_eV": {"r²SCAN+rVV10": 0.02}}, {"quantity": "desorption energy of what leaves", "definition": "The energy of the products apart less that of the path's end. It includes the surface's relaxation afterwards, and no barrier to it was searched for.", "eV": {"r²SCAN+rVV10": 0.33, "HSE06-D3(BJ)": 0.54, "rev-vdW-DF2": 0.37, "RPBE": -0.18, "ωB97M-V on a cluster": 0.49}, "agreement": "The slab's 3 methods with dispersion agree on the sign, and span 0.21 eV, or 64% of r²SCAN+rVV10's value. RPBE, without dispersion, has the opposite sign to r²SCAN+rVV10.", "zero_point_term_to_add_eV": {"r²SCAN+rVV10": -0.01}}], "rate_constants": {"about": "log₁₀ of rates in s⁻¹ over one saddle at one site, by harmonic transition-state theory. Each takes its method's energies, and r²SCAN+rVV10's quantum vibrations of the atoms that the zero-point terms cover, with those under 50 cm⁻¹ raised to that. The spread is that of the methods with dispersion. It isn't the whole error, since tunnelling, other paths, anharmonic motion and the other atoms' entropy are left out. None is given where a barrier is too low for the theory, or from a molecule that the method binds by under 3kT. They haven't been checked against measurements, and aren't rates of growth or etching.", "tables": [{"of": "From the gas over the saddle. It's for a free site and an ideal gas at 1 Torr, and holds while adsorbed molecules mostly desorb again. None is given where they would mostly fill the site.", "rates": [{"celsius": 25, "log10_per_second": {"r²SCAN+rVV10": -24.6, "HSE06-D3(BJ)": -30.1, "rev-vdW-DF2": -23.6, "RPBE": -27.7, "ωB97M-V on a cluster": -30.6}, "spread_in_decades": 7.0}, {"celsius": 250, "log10_per_second": {"r²SCAN+rVV10": -12.8, "HSE06-D3(BJ)": -16.0, "rev-vdW-DF2": -12.3, "RPBE": -14.6, "ωB97M-V on a cluster": -16.3}, "spread_in_decades": 4.0}, {"celsius": 600, "log10_per_second": {"r²SCAN+rVV10": -6.4, "HSE06-D3(BJ)": -8.3, "rev-vdW-DF2": -6.1, "RPBE": -7.5, "ωB97M-V on a cluster": -8.5}, "spread_in_decades": 2.4}]}, {"of": "From the adsorbed complex over the saddle. The molecule can desorb instead, so this doesn't rank gases by how readily they react.", "rates": [{"celsius": 25, "log10_per_second": {"r²SCAN+rVV10": -19.4, "HSE06-D3(BJ)": -24.3, "rev-vdW-DF2": -18.2, "RPBE": null, "ωB97M-V on a cluster": -24.5}, "spread_in_decades": 6.3}, {"celsius": 250, "log10_per_second": {"r²SCAN+rVV10": -6.2, "HSE06-D3(BJ)": -9.0, "rev-vdW-DF2": -5.5, "RPBE": null, "ωB97M-V on a cluster": -9.1}, "spread_in_decades": 3.6}]}, {"of": "Backwards from the path's end over the saddle. The molecule can desorb instead, so this doesn't rank gases by how readily they react.", "rates": [{"celsius": 25, "log10_per_second": {"r²SCAN+rVV10": -35.4, "HSE06-D3(BJ)": -33.9, "rev-vdW-DF2": -30.6, "RPBE": null, "ωB97M-V on a cluster": -39.5}, "spread_in_decades": 8.9}, {"celsius": 250, "log10_per_second": {"r²SCAN+rVV10": -14.5, "HSE06-D3(BJ)": -13.6, "rev-vdW-DF2": -11.7, "RPBE": null, "ωB97M-V on a cluster": -16.8}, "spread_in_decades": 5.1}, {"celsius": 600, "log10_per_second": {"r²SCAN+rVV10": -3.3, "HSE06-D3(BJ)": -2.8, "rev-vdW-DF2": -1.6, "RPBE": null, "ωB97M-V on a cluster": -4.7}, "spread_in_decades": 3.1}]}]}, "notes": ["A separate search over sites and conformers found no product of this equation alone that lies more than 0.05 eV below this path's."], "states": {"about": "All of these are r²SCAN+rVV10's, unless a key names another method. An atom's number is its place in the cell, and a bonded neighbour is any atom within about 1.3 times the sum of the covalent radii, which at a saddle can be a mere contact. Energies count from the surface before the step, with any arriving gas far away. An imaginary wavenumber is from DFT's curvature along a direction that the optimiser's model gave, so its size is roughly a lower limit. Stiff vibrations are the harmonic ones above 1300 cm⁻¹, of the atoms around the reacting bonds alone. A slab's gap and edges are those of the whole thin slab at its k-points, surface states and underside included, so they aren't the material's own. Those points omit Γ, so they can overstate even the slab's gap, and serve only to compare states. Where a molecule has no bound empty level, its LUMO is a state of its box. The dipole is the whole cell's, and is positive where its positive end is on top. Bader's charges are left out where their basins were doubtful, and on a slab with covalent bonds between like atoms, where their signs can mislead. Hirshfeld's are on another scale, and are usually several times smaller. ", "in_order": [{"state": "the surface before the step", "is": "a minimum", "lengths_Å": {"Si72–Si46": 2.38}, "bonded_neighbours_Å": {"Si46": "Si43 2.36, Si45 2.36, Si37 2.36, Si72 2.38", "Si72": "Si46 2.38, I75 2.46, I74 2.46, I73 2.46"}, "hirshfeld_charges_e": {"Si46": 0.0, "Si72": 0.15}, "gap_eV": {"r²SCAN+rVV10": 1.43, "HSE06-D3(BJ)": 1.85}, "band_edges_from_the_vacuum_eV": {"r²SCAN+rVV10": {"highest_filled": -5.29, "lowest_empty": -3.86}, "HSE06-D3(BJ)": {"highest_filled": -5.55, "lowest_empty": -3.69}}, "dipole_e_Å": -0.14}, {"state": "the arriving gas", "is": "a molecule of HF", "lengths_Å": {"F76–H77": 0.92}, "stiff_vibrations_per_cm": [4055], "bonded_neighbours_Å": {"F76": "H77 0.92", "H77": "F76 0.92"}, "hirshfeld_charges_e": {"F76": -0.22, "H77": 0.22}, "homo_lumo_gap_eV": {"r²SCAN+rVV10": 9.72, "HSE06-D3(BJ)": 10.73}}, {"state": "the adsorbed complex", "is": "a minimum off the path, the lowest that was found with the gas whole, which may lie at another site", "energy_eV": -0.24, "lengths_Å": {"F76–H77": 0.93, "H77–I74": 2.66, "F76–I74": 3.58}, "stiff_vibrations_per_cm": [3792], "bonded_neighbours_Å": {"I74": "Si72 2.49", "F76": "H77 0.93", "H77": "F76 0.93"}, "hirshfeld_charges_e": {"I74": 0.02, "F76": -0.2, "H77": 0.13}, "gap_eV": {"r²SCAN+rVV10": 1.43, "HSE06-D3(BJ)": 1.85}, "dipole_e_Å": -0.13}, {"state": "the path's start", "is": "a minimum", "energy_eV": -0.2, "lengths_Å": {"Si72–F76": 4.32, "Si46–H77": 4.74, "F76–H77": 0.93, "Si72–Si46": 2.41}}, {"state": "the saddle", "is": "a saddle", "energy_eV": 1.71, "lengths_Å": {"Si72–F76": 1.98, "Si46–H77": 1.77, "F76–H77": 1.21, "Si72–Si46": 2.87}, "angles_deg": {"H77–F76–Si72": 63, "Si46–Si72–F76": 73, "F76–H77–Si46": 172, "Si72–Si46–H77": 36}, "imaginary_wavenumber_per_cm": 1050, "stiff_vibrations_per_cm": [1450], "bonded_neighbours_Å": {"Si46": "H77 1.77, Si37 2.36, Si43 2.37, Si45 2.37, Si72 2.87", "Si72": "H77 1.79, F76 1.98, I74 2.46, I73 2.46, I75 2.51, Si46 2.87", "F76": "H77 1.21, Si72 1.98", "H77": "F76 1.21, Si46 1.77, Si72 1.79"}, "hirshfeld_charges_e": {"Si46": 0.02, "Si72": 0.22, "F76": -0.14, "H77": 0.02}, "gap_eV": {"r²SCAN+rVV10": 1.36, "HSE06-D3(BJ)": 1.79}, "dipole_e_Å": -0.26}, {"state": "the path's end", "is": "a minimum", "energy_eV": -1.25, "lengths_Å": {"Si72–F76": 1.59, "Si46–H77": 1.49, "F76–H77": 2.71, "Si72–Si46": 4.93}, "stiff_vibrations_per_cm": [2172], "bonded_neighbours_Å": {"Si46": "H77 1.49, Si37 2.34, Si43 2.34, Si45 2.35", "Si72": "F76 1.59, I73 2.42, I74 2.42, I75 2.42", "F76": "Si72 1.59", "H77": "Si46 1.49"}, "hirshfeld_charges_e": {"Si46": 0.06, "Si72": 0.29, "F76": -0.17, "H77": -0.08}, "gap_eV": {"r²SCAN+rVV10": 1.43, "HSE06-D3(BJ)": 1.85}, "dipole_e_Å": 0.13}, {"state": "the surface after the step", "is": "a minimum", "lengths_Å": {"Si46–H77": 1.5}, "stiff_vibrations_per_cm": [2144], "bonded_neighbours_Å": {"Si46": "H77 1.50, Si37 2.35, Si45 2.35, Si43 2.35", "H77": "Si46 1.50"}, "hirshfeld_charges_e": {"Si46": 0.06, "H77": -0.07}, "gap_eV": {"r²SCAN+rVV10": 1.43, "HSE06-D3(BJ)": 1.85}, "band_edges_from_the_vacuum_eV": {"r²SCAN+rVV10": {"highest_filled": -5.05, "lowest_empty": -3.62}, "HSE06-D3(BJ)": {"highest_filled": -5.27, "lowest_empty": -3.42}}, "dipole_e_Å": 0.0}, {"state": "the leaving gas", "is": "a molecule of SiI₃F", "lengths_Å": {"Si72–F76": 1.59}, "bonded_neighbours_Å": {"Si72": "F76 1.59, I74 2.42, I75 2.42, I73 2.42", "F76": "Si72 1.59"}, "hirshfeld_charges_e": {"Si72": 0.29, "F76": -0.19}, "homo_lumo_gap_eV": {"r²SCAN+rVV10": 4.14, "HSE06-D3(BJ)": 4.77}}]}, "structures": {"about": "Positions in Å of the reacting groups and the atoms that hold them, with the vacuum along +z. The minima and saddles are r²SCAN+rVV10's. The slab is periodic in its plane, so two bonded atoms may be printed a cell apart.", "the path's start": "Si37 5.77 5.55 13.84; Si43 1.91 5.56 13.83; Si45 3.84 2.21 13.83; Si46 3.84 4.44 14.63; Si72 3.82 4.48 17.04; I73 1.90 5.63 18.04; I74 3.73 2.20 18.05; I75 5.81 5.50 18.05; F76 0.19 2.21 17.65; H77 1.11 2.25 17.83", "the saddle": "Si37 5.80 5.57 13.89; Si43 1.91 5.56 13.79; Si45 3.85 2.21 13.79; Si46 3.84 4.44 14.57; Si72 3.61 4.31 17.43; I73 2.03 5.80 18.56; I74 4.16 2.19 18.56; I75 5.75 5.56 17.85; F76 2.04 3.38 16.68; H77 2.84 3.84 15.89", "the path's end": "Si37 5.77 5.55 13.76; Si43 1.92 5.55 13.76; Si45 3.84 2.22 13.78; Si46 3.85 4.44 14.52; Si72 3.69 2.35 18.98; I73 2.79 2.89 21.16; I74 3.82 -0.05 18.64; I75 5.83 3.41 18.60; F76 2.67 2.93 17.91; H77 3.85 4.46 16.01"}, "notes_on_the_results": {"doubts": ["Another proposed path, which might be lower, came to nothing in DFT. It reacted in another way first."]}, "run_times": ["relaxations with the learned potential PET-MAD and D3(BJ) (75 atoms): 30 s on 8 vCPUs (AMD EPYC).", "search for the step's paths with the learned potential PET-MAD and D3(BJ), 2 runs (77 atoms): 1,792 to 3,099 s each on 16 vCPUs (AMD EPYC).", "starts for a second search with the learned potential PET-MAD and D3(BJ), 2 runs (77 atoms): 141 to 144 s each on 8 vCPUs (AMD EPYC).", "searches for saddles and their ends with a learned potential, and not DFT, 2 runs (77 atoms): 34 to 51 s each on one shared H100.", "single points on a second search's paths with the learned potential PET-MAD and D3(BJ), 2 runs (77 atoms): 48 to 73 s each on 4 vCPUs (AMD EPYC).", "search for the lowest product with the learned potential PET-MAD and D3(BJ) (77 atoms): 151 s on 16 vCPUs (AMD EPYC).", "first guesses at the step's saddles with the learned potential PET-MAD and D3(BJ) (77 atoms): 274 s on 16 vCPUs (AMD EPYC).", "relaxations with a learned potential, and not DFT (72 atoms): 11 s on one shared H100.", "checks of the proposed structures with the learned potential PET-MAD and D3(BJ) (77 atoms): 25 s on 8 vCPUs (AMD EPYC).", "single points of a molecule or a capped cluster in HSE06-D3(BJ), ωB97M-V, r²SCAN+rVV10, in a triple-zeta basis, in PySCF, 4 runs (17 to 19 atoms): 178 to 317 s each on 16 vCPUs (AMD EPYC, Intel Xeon).", "single points of a molecule or a capped cluster in HSE06-D3(BJ), ωB97M-V, r²SCAN+rVV10, in a triple-zeta basis, in PySCF, 3 runs (2 to 14 atoms): 10 to 74 s each on 8 vCPUs (AMD EPYC, Intel Xeon)."]}